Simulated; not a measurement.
{"formula": "MgNiP", "space_group": "P4/nmm", "property": "plasma frequency and Fermi velocity", "method": {"name": "r²SCAN", "program": "The DFT code and BoltzTraP2 26.3.1", "known_error": "In our tests on 28 metals, its plasma frequencies missed the measured ones by 13% in the median and were mostly too high, most of all in the magnets Fe and FeSn, at 1.7 and 2.6 times the measured."}, "notes": ["BoltzTraP2 interpolated the bands from 224 irreducible k-points. The sums over the Fermi surface are at 300 K, without spin–orbit coupling. The plasma frequency is Drude's, unscreened. All electrons are taken to have one mean free path λ, which isn't calculated. Correlations that make electrons heavier are left out."], "structure": {"origin_choice": 2, "cell": {"a": 3.781, "c": 5.868}, "sites": [["Mg", "2c", 0.25, 0.25, 0.3294], ["Ni", "2a", 0.75, 0.25, 0], ["P", "2c", 0.25, 0.25, 0.7742]], "relaxed_in": "r²SCAN", "starting_structure": "a calculated one from the Alexandria database"}, "values": {"plasma_frequency_eV": 4.11, "rms_fermi_velocity_1e5_m_per_s": 4.31, "resistivity_times_mean_free_path_1e-16_ohm_m2": 13.1, "lowest_plasma_frequency_eV": 3.53, "highest_plasma_frequency_eV": 4.38, "resistivity_times_mean_free_path_along_best_axis_1e-16_ohm_m2": 11.7, "resistivity_times_mean_free_path_along_worst_axis_1e-16_ohm_m2": 17.1}, "ground_state": {"method": "r²SCAN", "program": "dft", "energy_above_hull_meV_per_atom": 35, "magnetic_order": "none"}, "notes_on_the_results": {"notes": ["The plasma frequency is 4.38 eV in the ab plane and 3.53 along c, with a root mean square of 4.11. On their own k-mesh, these sums have 0.49 states per eV and atom at the Fermi level.", "The resistivity times λ is 11.7 × 10⁻¹⁶ Ω m² in the ab plane and 17.1 along c, with a harmonic mean of 13.1.", "The remaining notes are on the crystal's structure and ground state.", "Another structure of this formula, one from OQMD in space group Pnma, lies 13 meV per atom below the crystal."]}, "run_times": {"this_property": ["r²SCAN single point with band energies, 3 runs (6 atoms, 512 k-points): from 10 s (bands at 100 k-points) to 16 s (bands at 320 k-points) on 4 vCPUs (AMD EPYC), summing to 39 s.", "BoltzTraP2, band interpolation and Boltzmann transport, 2 runs (6 atoms, 4 bands): 3 s (100 irreducible k-points) and 4 s (224 irreducible k-points) on 4 vCPUs (AMD EPYC).", "Together these used 3.1 vCPU-minutes."]}}